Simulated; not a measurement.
{"material": "amorphous P₀.₈Y₀.₂O₂.₃ on GaN", "family": "amorphous insulators on GaN and silicon carbide", "design": {"channel": "GaN", "host": "P", "guest": "Y", "share": 0.2, "nitrogen": 0}, "what": "one cell of amorphous P₀.₈Y₀.₂O₂.₃", "formula": "Y7O78P27", "method": "Quenched from the melt with the learned potential PET-MAD, which also gave the vibrations, and relaxed with its cell in r²SCAN (our DFT code). The gap with vibrations is from one snapshot, so its difference from the gap at rest is noisy. A gap is at Γ. It passes over one filled level for every 20 anions, and up to as many empty ones that are spread over fewer than ten atoms. The optical permittivity is from r²SCAN in VASP.", "check_against_measurements": {"summary": "Barriers for holes were compared with 18 photoemission values from three groups, mostly of simple oxides on GaN. A change of insulator within one group's values was 0.63 eV off, against 1.03 eV for predicting no change, but among the metal oxides alone it was hardly better than predicting no change. Barriers for electrons failed the same check (1.6 eV off, no better than no change), and oxynitrides, the interface's own dipole and the other properties are unchecked.", "properties": {"barrier for holes": {"bar": "missed, with an error in a change of 0.63 eV, where 0.5 was allowed and predicting no change gives 1.03", "least_change_taken_as_resolved": "0.65 eV"}}, "failed": {"barrier for electrons": "an error in a change of 1.63 eV, against a bar of 0.50 and 1.60 for predicting no change"}}, "known_limit": "Against 12 measured cases on GaN and SiC, ten of this method's conduction edges were within about 0.8 eV, as often high as low. MgO's was about 3 eV too low, and that of an oxide of Al and Ti 1.5 eV too high. So a change in the barrier for electrons between insulators was no better than predicting none.", "caveats": ["By our own rule, a cell is partly crystallised if its cations' strongest Bragg peak is over half a perfect crystal's. Glassy ones have 0.15 to 0.4 of it, and some lie between.", "The hybrid's gaps of these glasses can miss those of real films by about 2 eV either way. Silica's is 9.9 eV against a measured 8.9 (Afanas'ev and Stesmans, 2000), and MgO's barriers on GaN are 2.3 eV for holes and 0.1 for electrons, against a measured 1.2 and 2.8 (Supardan and colleagues, 2019)."], "quench_ps": 14.1, "partly_crystallised": false, "density_g_cm3": 2.53, "optical_permittivity_zz": 2.236, "gap_ev": {"r2scan": 5.262, "hse06": 6.401, "dielectric_dependent_pbe0": 9.28, "dielectric_dependent_pbe0_with_vibrations": 8.693}, "cations": {"P": {"anions_around": 4.0, "median_bond_angstrom": 1.542}, "Y": {"anions_around": 6.429, "median_bond_angstrom": 2.271}}, "largest_force_left_ev_angstrom": 0.053, "structure_from_learned_potential": {"lattice_angstrom": [[12.214, 0.0, 0.0], [0.0, 12.214, 0.0], [0.0, 0.0, 12.214]], "sites_fractional": [["O", 0.9929, 0.5616, 0.4402], ["P", 0.6436, 0.9264, 0.1556], ["P", 0.4189, 0.1262, 0.7767], ["P", 0.491, 0.3314, 0.2661], ["P", 0.6287, 0.2157, 0.8336], ["O", 0.6506, 0.5482, 0.4525], ["O", 0.7067, 0.816, 0.6203], ["O", 0.3436, 0.1853, 0.6902], ["P", 0.8647, 0.5404, 0.9191], ["O", 0.3085, 0.8954, 0.8761], ["O", 0.9826, 0.1949, 0.2866], ["O", 0.5426, 0.6148, 0.2849], ["P", 0.2075, 0.4135, 0.8824], ["O", 0.2018, 0.0093, 0.7378], ["O", 0.3036, 0.4614, 0.9482], ["O", 0.4077, 0.5933, 0.0642], ["O", 0.4793, 0.0311, 0.4008], ["O", 0.1395, 0.4789, 0.8055], ["O", 0.7334, 0.1572, 0.7867], ["P", 0.25, 0.2756, 0.694], ["Y", 0.0897, 0.7088, 0.9845], ["Y", 0.6195, 0.5207, 0.8184], ["P", 0.5516, 0.5628, 0.5484], ["P", 0.3671, 0.0812, 0.3535], ["O", 0.1817, 0.8594, 0.0314], ["O", 0.9964, 0.3636, 0.4029], ["O", 0.5738, 0.0056, 0.097], ["O", 0.3119, 0.0229, 0.0411], ["O", 0.9045, 0.0888, 0.6968], ["P", 0.1663, 0.7351, 0.2737], ["O", 0.8261, 0.6351, 0.2875], ["P", 0.8359, 0.7386, 0.3429], ["O", 0.88, 0.7271, 0.6798], ["O", 0.1753, 0.4682, 0.4381], ["O", 0.2663, 0.6609, 0.9256], ["O", 0.8732, 0.5205, 0.7949], ["O", 0.9414, 0.7541, 0.4237], ["O", 0.4105, 0.0051, 0.742], ["O", 0.167, 0.2692, 0.3421], ["O", 0.286, 0.7221, 0.2649], ["P", 0.2948, 0.9281, 0.7523], ["O", 0.0118, 0.8839, 0.651], ["P", 0.0466, 0.4286, 0.0432], ["P", 0.7656, 0.7719, 0.734], ["O", 0.037, 0.4351, 0.5925], ["O", 0.0535, 0.6928, 0.5877], ["O", 0.7836, 0.8612, 0.8104], ["O", 0.3806, 0.1141, 0.2379], ["Y", 0.4485, 0.7253, 0.1752], ["P", 0.8554, 0.1917, 0.746], ["O", 0.5379, 0.1629, 0.7475], ["O", 0.1042, 0.5372, 0.0375], ["O", 0.0217, 0.3729, 0.1452], ["O", 0.5195, 0.6766, 0.5628], ["O", 0.1152, 0.9667, 0.4611], ["P", 0.0545, 0.2472, 0.3836], ["O", 0.4812, 0.8377, 0.3282], ["O", 0.0563, 0.736, 0.7938], ["O", 0.9483, 0.8525, 0.0847], ["O", 0.3057, 0.8369, 0.6763], ["O", 0.747, 0.5222, 0.9522], ["O", 0.741, 0.7691, 0.4242], ["O", 0.9341, 0.013, 0.2239], ["O", 0.8169, 0.9507, 0.4973], ["O", 0.2809, 0.3527, 0.6047], ["O", 0.1366, 0.2284, 0.6919], ["O", 0.5738, 0.4862, 0.6406], ["P", 0.8827, 0.9098, 0.1653], ["P", 0.565, 0.5225, 0.3588], ["P", 0.0606, 0.4511, 0.475], ["O", 0.1292, 0.0575, 0.2702], ["O", 0.0868, 0.6878, 0.1971], ["O", 0.3887, 0.4032, 0.2633], ["O", 0.9179, 0.6429, 0.9607], ["O", 0.6982, 0.673, 0.7593], ["O", 0.6409, 0.9626, 0.2858], ["P", 0.0017, 0.7706, 0.6919], ["Y", 0.4555, 0.1352, 0.0611], ["P", 0.2944, 0.9056, 0.0069], ["O", 0.5941, 0.417, 0.2951], ["O", 0.7683, 0.9548, 0.1265], ["O", 0.0414, 0.179, 0.4835], ["O", 0.2921, 0.9693, 0.3508], ["O", 0.4836, 0.2647, 0.3708], ["O", 0.8499, 0.8451, 0.2731], ["O", 0.133, 0.8625, 0.2835], ["O", 0.4717, 0.5, 0.4511], ["O", 0.92, 0.2342, 0.8437], ["O", 0.6217, 0.8075, 0.1468], ["O", 0.1392, 0.7022, 0.4034], ["P", 0.7303, 0.8708, 0.5103], ["P", 0.3607, 0.5859, 0.9496], ["P", 0.0333, 0.678, 0.466], ["Y", 0.3161, 0.3404, 0.422], ["O", 0.047, 0.1322, 0.0918], ["O", 0.6099, 0.9112, 0.4797], ["O", 0.521, 0.276, 0.1608], ["O", 0.271, 0.3232, 0.8137], ["O", 0.3179, 0.15, 0.4408], ["O", 0.3862, 0.8353, 0.0537], ["P", 0.5479, 0.9282, 0.3693], ["P", 0.165, 0.9651, 0.3518], ["O", 0.1306, 0.3503, 0.9643], ["O", 0.6003, 0.1748, 0.9449], ["P", 0.0256, 0.1051, 0.2042], ["O", 0.6291, 0.3369, 0.8168], ["Y", 0.9779, 0.3836, 0.7557], ["Y", 0.0633, 0.0568, 0.6252], ["O", 0.3878, 0.1549, 0.8898], ["O", 0.9421, 0.436, 0.9608], ["O", 0.4534, 0.5746, 0.8668], ["O", 0.8487, 0.2866, 0.6652]]}, "structure_after_r2scan": {"lattice_angstrom": [[11.812, -0.371, -0.023], [-0.371, 13.105, -0.343], [-0.023, -0.343, 11.497]], "sites_fractional": [["O", 0.0147, 0.538, 0.4052], ["P", 0.6729, 0.9416, 0.1523], ["P", 0.3729, 0.1399, 0.7834], ["P", 0.4771, 0.3429, 0.2487], ["P", 0.5987, 0.2275, 0.8124], ["O", 0.6497, 0.5475, 0.4258], ["O", 0.7276, 0.8051, 0.6284], ["O", 0.275, 0.1811, 0.7103], ["P", 0.84, 0.5374, 0.9301], ["O", 0.2867, 0.8857, 0.8516], ["O", 0.0255, 0.1773, 0.2776], ["O", 0.545, 0.642, 0.2762], ["P", 0.1842, 0.4173, 0.9125], ["O", 0.1551, 0.9987, 0.7446], ["O", 0.286, 0.4724, 0.9775], ["O", 0.4208, 0.6072, 0.0609], ["O", 0.5254, 0.0377, 0.4292], ["O", 0.1194, 0.4709, 0.8255], ["O", 0.6881, 0.1756, 0.7321], ["P", 0.2209, 0.2894, 0.7147], ["Y", 0.0882, 0.7049, 0.9862], ["Y", 0.6125, 0.514, 0.8144], ["P", 0.5565, 0.5649, 0.5342], ["P", 0.414, 0.0876, 0.3811], ["O", 0.1981, 0.8473, 0.0394], ["O", 0.0047, 0.3348, 0.4078], ["O", 0.6103, 0.0199, 0.097], ["O", 0.3375, 0.0019, 0.0332], ["O", 0.8686, 0.0926, 0.7013], ["P", 0.1808, 0.7523, 0.2752], ["O", 0.809, 0.6479, 0.243], ["P", 0.844, 0.7339, 0.3203], ["O", 0.8812, 0.6952, 0.6836], ["O", 0.1872, 0.4453, 0.4485], ["O", 0.2615, 0.6507, 0.9248], ["O", 0.8269, 0.4978, 0.8003], ["O", 0.9491, 0.7179, 0.4059], ["O", 0.3705, 0.0263, 0.7411], ["O", 0.1779, 0.2341, 0.4227], ["O", 0.3008, 0.7399, 0.2489], ["P", 0.2605, 0.9381, 0.7353], ["O", 0.0088, 0.8456, 0.6306], ["P", 0.0173, 0.4505, 0.0741], ["P", 0.7771, 0.7528, 0.747], ["O", 0.0154, 0.4502, 0.5882], ["O", 0.0547, 0.6637, 0.5781], ["O", 0.818, 0.8363, 0.8278], ["O", 0.4293, 0.1055, 0.2563], ["Y", 0.4683, 0.7478, 0.158], ["P", 0.8247, 0.1977, 0.7262], ["O", 0.4858, 0.1896, 0.7344], ["O", 0.0826, 0.5513, 0.0655], ["O", 0.9828, 0.4081, 0.1833], ["O", 0.5434, 0.6723, 0.5659], ["O", 0.1309, 0.0017, 0.4751], ["P", 0.0521, 0.2216, 0.4109], ["O", 0.4974, 0.861, 0.325], ["O", 0.0714, 0.729, 0.789], ["O", 0.9626, 0.8457, 0.0608], ["O", 0.2763, 0.8703, 0.6323], ["O", 0.721, 0.5342, 0.9776], ["O", 0.7551, 0.7688, 0.4151], ["O", 0.9838, 0.9922, 0.2253], ["O", 0.8522, 0.9318, 0.5101], ["O", 0.2926, 0.3553, 0.6392], ["O", 0.097, 0.2712, 0.6934], ["O", 0.5694, 0.4856, 0.6207], ["P", 0.9129, 0.9025, 0.1572], ["P", 0.5522, 0.5435, 0.3298], ["P", 0.0638, 0.436, 0.4704], ["O", 0.1786, 0.05, 0.2686], ["O", 0.0852, 0.722, 0.1962], ["O", 0.3536, 0.3689, 0.2568], ["O", 0.9103, 0.6359, 0.9484], ["O", 0.6898, 0.6709, 0.7721], ["O", 0.6765, 0.9707, 0.2941], ["P", 0.0075, 0.7446, 0.6822], ["Y", 0.4703, 0.1262, 0.0622], ["P", 0.3076, 0.8925, 0.991], ["O", 0.5531, 0.4537, 0.2384], ["O", 0.8045, 0.9596, 0.1259], ["O", 0.9882, 0.1543, 0.4895], ["O", 0.3267, 0.9862, 0.3878], ["O", 0.5106, 0.3093, 0.3672], ["O", 0.8797, 0.8397, 0.2681], ["O", 0.1624, 0.8677, 0.3222], ["O", 0.4588, 0.521, 0.4304], ["O", 0.8678, 0.2502, 0.8403], ["O", 0.641, 0.8308, 0.134], ["O", 0.1565, 0.6925, 0.3957], ["P", 0.7549, 0.8576, 0.5173], ["P", 0.355, 0.5823, 0.949], ["P", 0.0435, 0.65, 0.4459], ["Y", 0.335, 0.3363, 0.4471], ["O", 0.0909, 0.1061, 0.0795], ["O", 0.6392, 0.9075, 0.4919], ["O", 0.5088, 0.2819, 0.1411], ["O", 0.2417, 0.3239, 0.8491], ["O", 0.3801, 0.1658, 0.4688], ["O", 0.4083, 0.8289, 0.0132], ["P", 0.5783, 0.9382, 0.3792], ["P", 0.1969, 0.9774, 0.3712], ["O", 0.1018, 0.3692, 0.0035], ["O", 0.5916, 0.1765, 0.9249], ["P", 0.0711, 0.0871, 0.1998], ["O", 0.6075, 0.3416, 0.8144], ["Y", 0.9525, 0.3828, 0.7515], ["Y", 0.0073, 0.0178, 0.6211], ["O", 0.3613, 0.165, 0.909], ["O", 0.9142, 0.4465, 0.9789], ["O", 0.436, 0.5541, 0.8516], ["O", 0.846, 0.2744, 0.6336]]}, "run_times": ["r²SCAN and HSE06 on the channel's crystal in our DFT code (4 atoms): 11 s on 16 vCPUs (Intel Xeon).", "melt, quench and vibrations of the glass with PET-MAD, 6 runs (112 atoms): 2,803 to 3,543 s each on 4 vCPUs (AMD EPYC).", "r²SCAN relaxation of the glass in our DFT code, 6 runs (112 atoms): 217 to 678 s each on 16 vCPUs (AMD EPYC).", "levels of the glass in our DFT code, once with HSE06 and twice with dielectric-dependent PBE0, 6 runs (112 atoms): 293 to 518 s each on 16 vCPUs (AMD EPYC, Intel Xeon).", "melt and quench of the insulator on the channel with PET-MAD, 10 runs (289 atoms): 969 to 1,765 s each on 16 vCPUs (AMD EPYC, Intel Xeon).", "r²SCAN relaxation of the stack in our DFT code, 10 runs (379 atoms): 657 to 1,881 s each on 16 vCPUs (Intel Xeon)."]}